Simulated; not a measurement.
{"formula": "BaSrAs3", "space_group": "Cmmm", "property": "orbital make-up of the electronic states", "method": {"name": "r²SCAN+rVV10, with Löwdin's projections of the states", "program": "our DFT code", "known_error": "In our tests on 61 crystals, our DFT code and VASP agreed within 0.05 eV on a centre and 1 point on a share nine times in ten, but another choice of orbitals often changes a share by 10 to 60% of itself, and typically moves a centre by 0.1 eV, or by 0.3 for an early metal's d and 0.7 for a metal's p."}, "notes": ["Our DFT code projects the states on free atoms' orbitals, made orthogonal by Löwdin's method, and our own script averages over energy, so counts and shares are approximate.", "A shell's centre is the mean energy of the middle 80% of its filled states, over all its element's atoms, and its marks are the means around their 10% and 90% points. Its count includes its share of the bonds, so a formally empty shell has one too.", "Energies are from the Fermi level, and states are counted down to −17 eV. A shell may have gaps between its marks, so its centre is a mean and needn't be a level. Weight in a distant band can pull a mark far out, and the centre too.", "Densities of states are of both spins, and are converged to about 5%, except beside narrow peaks and in dips. Those at the Fermi level are averaged over about 0.1 eV, so beside a steep edge they take in its tail.", "The rest of the states lies in shells that aren't named, such as most elements' outer s, or in no orbital, as between the atoms. Most metals' empty p shells aren't projected on, so their neighbours' counts and shares take in part of that weight.", "The empty d shells of Ba and Sr are projected on for the shares, and not for the counts.", "The d shells of Ba and Sr are wide enough to take in part of the neighbours' states, so their weight at the Fermi level can be too high.", "These states are calculated without spin–orbit coupling, which would split Ba 5p."], "structure": {"cell": {"a": 8.603, "b": 14.51, "c": 4.571}, "sites": [["Ba", "2a", 0, 0, 0], ["Ba", "2b", 0.5, 0, 0], ["Sr", "4e", 0.25, 0.25, 0], ["As", "4j", 0, 0.19, 0.5], ["As", "8q", 0.2485, 0.407, 0.5]], "relaxed_in": "r²SCAN+rVV10", "starting_structure": "a calculated one from the Alexandria database"}, "values": {"filled_shells": {"Ba 5p": {"electrons_per_atom": 6.0, "centre_eV": -14.0, "lower_mark_eV": -14.4, "upper_mark_eV": -12.8}, "As 4s": {"electrons_per_atom": 1.8, "centre_eV": -10.87, "lower_mark_eV": -13.1, "upper_mark_eV": -6.9}, "As 4p": {"electrons_per_atom": 4.0, "centre_eV": -3.0, "lower_mark_eV": -6.5, "upper_mark_eV": -0.9}}, "states_at_the_fermi_level_per_eV_per_atom": 0.4, "mean_states_per_eV_per_atom_in_ranges_from_the_fermi_level": {"−1.5 to 0 eV": 0.34, "−0.3 to 0 eV": 0.34, "0 to 0.3 eV": 0.48, "0 to 1.5 eV": 0.53}, "shares_at_the_fermi_level_percent": {"As 4p": 60, "Sr 4d": 14, "Ba 5d": 13, "As 4s": 7, "the rest": 6}, "states_at_the_fermi_level_per_eV_per_atom_of_its_element": {"Ba 5d": 0.26, "Sr 4d": 0.28, "As 4s": 0.045, "As 4p": 0.4}}, "ground_state": {"method": "r²SCAN+rVV10", "program": "our DFT code", "energy_above_hull_meV_per_atom": 115, "magnetic_order": "none"}, "notes_on_the_results": {"notes": ["Within 1.5 eV of the Fermi level the density of states, per eV and atom and averaged over about 0.1 eV, is highest (0.64) at +1.25 eV. Within 1.5 eV of the Fermi level it is lowest (0.28) at −0.90 eV."]}, "run_times": {"this_property": ["Our DFT code, r²SCAN+rVV10 single point with density of states, 2 runs (10 atoms, 200 k-points, 1,215-point k-mesh for the density of states): 26 to 43 s each on 16 vCPUs.", "Of these, the runs added for the analysis of the shells (methods run: r²SCAN+rVV10) used 6.9 vCPU-minutes.", "Of these, the runs added for the analysis of the Fermi level (methods run: r²SCAN+rVV10) used 11 vCPU-minutes.", "A calculation may also rest on runs that weren't added for it."]}}